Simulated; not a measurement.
{"formula": "Mg3Ag2Zn2Ga4", "space_group": "P-3m1", "property": "optical response and colour of a metal", "method": {"name": "r²SCAN", "program": "dft", "known_error": "In our tests on 21 metals, its reflectance near 633 nm missed the measured one by 4 percentage points in the median, but by 19 to 28 in copper, TiN and AuAl₂, and in an earlier test by 38 in VN."}, "notes": ["The spectrum is that of independent particles, without local fields or spin–orbit coupling. The free electrons' damping isn't calculated, but taken as 0.1 eV. The transitions between bands are smeared by 0.1 eV, and their lifetimes, which would smooth peaks and dips, are left out.", "A reflectance is a flat surface's at normal incidence, and the colour is that of its mirror reflection in daylight. They and ε are means over polarisations. The film is free-standing and has that mean ε, and the sunlight is AM1.5G. The sphere is far smaller than the wavelength, and a value for a range is a mean over photon energy. The dip is the lowest clear local minimum from 390 to 750 nm, and its place is only rough.", "The lowest plasmon is taken as the first energy at which ε₁ rises through zero with an ε₂ under 2, or under 5 if that zero is sharp. The strongest peak of energy loss can lie far higher. Over 8 eV ε₁ often grazes zero, so the plasmon can be many eV wide, and another zero could have counted. Its energy hasn't been tested against measurement."], "caution": "The crystal's structure or ground state is in some doubt; see the notes after the results.", "values": {"unscreened_plasma_energy_of_free_electrons_eV": 6.33, "least_unscreened_plasma_energy_over_polarisations_eV": 5.99, "polarisation_of_plasmon_and_onset": "none, as they are those of the mean ε", "lowest_plasmon_eV": 12.24, "interband_onset_eV": null, "reflectance_percent": {"450 nm": 69, "550 nm": 70, "633 nm": 65, "650 nm": 65}, "permittivity_at_633_nm": {"ε1": -9.7, "ε2": 27}, "dip_in_reflectance": {"wavelength_nm": 660, "reflectance_percent": 65}, "interband_ε2": {"0.5 eV": 99, "0.75 eV": 58, "1 eV": 34, "1.25 eV": 29, "1.5 eV": 25, "2 eV": 27, "3 eV": 14, "5 eV": 2.9}, "plasmonic_quality_−ε1/ε2_at_633_nm": 0.36, "colour_CIELAB": {"L*": 87, "a*": -2, "b*": 0, "C*": 2}, "sunlight_absorbed_by_an_opaque_piece_percent": 27, "daylight_through_a_10_nm_film_percent": 15, "width_of_hyperbolic_range_eV": 0.0, "absorption_of_a_small_sphere_in_water_um2_per_um3": {"400 to 700 nm": 10, "700 to 1350 nm": 4.0}, "mean_interband_ε2_from_800_to_2500_nm": 45}, "structure": {"cell": {"a": 4.37, "c": 12.202}, "sites": [["Mg", "1a", 0, 0, 0], ["Mg", "2c", 0, 0, 0.2646], ["Ag", "2d", "1/3", "2/3", 0.0912], ["Zn", "2d", "1/3", "2/3", 0.635], ["Ga", "2d", "1/3", "2/3", 0.4249], ["Ga", "2d", "1/3", "2/3", 0.8488]], "relaxed_in": "r²SCAN", "starting_structure": "a calculated one from the Alexandria database"}, "ground_state": {"method": "r²SCAN", "program": "dft", "energy_above_hull_meV_per_atom": 73, "magnetic_order": "none"}, "notes_on_the_results": {"notes": ["The free electrons' plasma energy is 6.33 eV (6.5 across c and 6.0 along c). With the transitions between bands, the lowest plasmon lies at 12.24 eV, where the mean ε₁ rises through zero and ε₂, with the free electrons' part, is 0.58.", "The mean ε₂ of the transitions between bands is already over 1 at 0.3 eV, the lowest energy that is looked at, so no onset is given. A clear window, in which it stays under 1 just above the plasmon, is looked for only where the plasmon lies under 5 eV.", "At 633 nm, by axis, ε is −2.1 + 26i across c and −25 + 28i along c. Depending on the polarisation, it reflects 59% across c and 77% along c, a contrast of 18 points.", "The absorption of a small sphere of it in water has no strong, clear peak between 0.5 and 5 eV, but rises to 134 μm² per μm³ by 5 eV. The sphere's plasmon needs ε₁ near −3.5 and a small ε₂.", "The remaining notes are on the crystal's structure and ground state.", "The crystal's relaxation moved far from the starting structure."]}, "run_times": {"this_property": ["r²SCAN single point with independent-particle optics (11 atoms, 400 k-points, 134 bands, k·p interpolation between the k-points): 1.9 min on 4 vCPUs (AMD EPYC)."]}}